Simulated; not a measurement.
{"property": "energy of a planar fault", "host": "ZnTe", "host_structure": "zinc-blende", "fault": "intrinsic stacking fault on (1 1 1)", "condition": "10×10²⁰ free electrons per cm³", "series": ["The intrinsic stacking fault on (1 1 1) in zinc-blende ZnTe, by free carriers"], "definition": "The energy is the excess over the perfect crystal, for each unit of the fault's area. The carriers have a uniform background of opposite charge in place of dopants, in the neutral crystal's lattice. The smearing weakens their binding, and a deep level can draw only on the carriers of this short cell.", "method": "r²SCAN, with plane waves and PAW, in a periodic cell of 28 atoms with no vacuum, and one fault in its 49 Å. The stacking defines the structure, so none was searched for. The atoms and the cell relaxed along the normal, keeping the threefold symmetry. The plane waves faded out smoothly about a cutoff of 360 eV, with Gaussian smearing of 0.1 eV, and energies are taken to zero width. It was relaxed on 12×12×1 k-points, and its energy is on 23×23×2. The DFT code's search for lower electronic states ran on each final structure, and included magnetic ones. HSE06, PBEsol and LDA repeated it as single points on r²SCAN's structures, at 300, 300 and 300 eV. The structures were scaled by 0.992 for PBEsol and 0.981 for LDA, which brings the pure host to that functional's own volume. HSE06 took the coarser mesh, and its energies add r²SCAN's change from that to the finer one. There is no spin–orbit coupling, and no vibration or temperature. Neighbours are listed out to 3.23 Å, or to 1.22 times the nearest one's distance if that is more.", "known_errors": "Against measured intrinsic, I2 and single Shockley faults in 20 semiconductors, the median error was 10% (6 mJ/m²) in r²SCAN, 11% in HSE06, 18% in PBEsol and 29% in LDA. r²SCAN missed by a factor of 1.7 to 4.6 in ZnO, where it was low, and in GaN, InN, BeO, ZnS and ZnSe, where it was high. Other stackings' energies weren't checked. Cells half as long again moved 14 faults' energies by 1.2 mJ/m² (0.5%) on average, and at most by 9 (2.5%). The effect of strain or of carriers hasn't been checked against measurements.", "fault_energy_mJ_per_m2": {"r2SCAN": 20.0, "HSE06": 17.9, "PBEsol": 21.1, "LDA": 17.0}, "agreement": "The methods agree on the sign. They span 4.1, or 22% of their mean size.", "at_the_fault_r2SCAN": {"energy_for_each_cell_of_the_plane_meV": 20.3, "area_of_that_cell_ang2": 16.19, "on_the_coarser_mesh_mJ_per_m2": 18.4, "expansion_along_the_normal_ang": -0.019, "layers_by_cubic_or_hexagonal_stacking": "cccccchhcccccc", "nearest_inequivalent_atoms": [{"element": "Te", "height_ang": -3.97, "stacking": "cubic", "neighbours_ang": "1 Zn at 2.641, 3 Zn at 2.647", "bader_charge_e": -0.63}, {"element": "Zn", "height_ang": -3.09, "stacking": "hexagonal", "neighbours_ang": "4 Te at 2.647", "bader_charge_e": 0.57}, {"element": "Te", "height_ang": -0.44, "stacking": "hexagonal", "neighbours_ang": "4 Zn at 2.646", "bader_charge_e": -0.63}, {"element": "Zn", "height_ang": 0.44, "stacking": "hexagonal", "neighbours_ang": "3 Te at 2.646, 1 Te at 2.651", "bader_charge_e": 0.57}, {"element": "Te", "height_ang": 3.09, "stacking": "hexagonal", "neighbours_ang": "3 Zn at 2.646, 1 Zn at 2.651", "bader_charge_e": -0.63}, {"element": "Zn", "height_ang": 3.96, "stacking": "cubic", "neighbours_ang": "4 Te at 2.646", "bader_charge_e": 0.57}]}, "perfect_crystal_r2SCAN": {"space_group": "F-43m (216)", "unstrained_cell_to_which_the_indices_refer": {"a_ang": 6.114, "b_ang": 6.114, "c_ang": 6.114, "alpha": 90.0, "beta": 90.0, "gamma": 90.0}, "bulk_modulus_at_fixed_shape_and_sites_GPa": 50, "unstrained_gap_eV": 1.8, "atoms": [{"element": "Te", "neighbours_ang": "4 Zn at 2.648", "bader_charge_e": -0.62}, {"element": "Zn", "neighbours_ang": "4 Te at 2.648", "bader_charge_e": 0.57}]}, "structure_r2SCAN": {"space_group": "P3m1 (156)", "cell_ang": [[4.323, 0.0, 0.0], [2.162, 3.744, 0.0], [0.0, 0.0, 49.402]], "atoms_ang": ["Zn 0.000 0.000 0.011", "Te 0.000 0.000 2.657", "Zn 4.323 2.496 3.541", "Te 4.323 2.496 6.188", "Zn 2.162 1.248 7.072", "Te 2.162 1.248 9.719", "Zn 0.000 0.000 10.603", "Te 0.000 0.000 13.249", "Zn 4.323 2.496 14.132", "Te 4.323 2.496 16.779", "Zn 2.162 1.248 17.661", "Te 2.162 1.248 20.302", "Zn 0.000 0.000 21.182", "Te 0.000 0.000 23.829", "Zn 2.162 1.248 24.706", "Te 2.162 1.248 27.358", "Zn 0.000 0.000 28.235", "Te 0.000 0.000 30.881", "Zn 4.323 2.496 31.760", "Te 4.323 2.496 34.408", "Zn 2.162 1.248 35.289", "Te 2.162 1.248 37.936", "Zn 0.000 0.000 38.819", "Te 0.000 0.000 41.467", "Zn 4.323 2.496 42.350", "Te 4.323 2.496 44.998", "Zn 2.162 1.248 45.881", "Te 2.162 1.248 48.529"]}, "run_times": ["r²SCAN relaxation of the perfect crystal, in the DFT code (2 atoms): 9 s on 8 vCPUs (AMD EPYC).", "r²SCAN relaxation of a fault, with single points of it and of the perfect crystal, in the DFT code (28 atoms): 1,052 s on 16 vCPUs (Intel Xeon Platinum 8488C).", "HSE06 single points on r²SCAN's structures, in the DFT code (28 atoms): 1,350 s on 16 vCPUs (Intel Xeon).", "PBEsol search for the perfect crystal's volume, in the DFT code (2 atoms): 5 s on 8 vCPUs (AMD EPYC).", "PBEsol single points on r²SCAN's structures, in the DFT code (28 atoms): 343 s on 16 vCPUs (Intel Xeon 6975P-C).", "LDA search for the perfect crystal's volume, in the DFT code (2 atoms): 3 s on 8 vCPUs (AMD EPYC).", "LDA single points on r²SCAN's structures, in the DFT code (28 atoms): 279 s on 16 vCPUs (Intel Xeon 6975P-C)."]}